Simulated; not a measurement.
{"formula": "NiIr2Zn", "space_group": "C2/m", "property": "Bader charges", "method": {"name": "r²SCAN, with Bader's analysis of the density", "program": "our DFT code", "known_error": "In our tests on over 100 crystals, our DFT code's and VASP's mean charges of an element differed by 0.01 e in the median, and by about 0.3 e at most, in perchlorates, where our DFT code's match a calculation with all the electrons."}, "notes": ["A Bader charge is not an oxidation state: in a salt it's usually smaller, and in an alloy it also counts how the atoms share the space.", "Our own script averages the atoms' charges, and gives any maximum of the density on a bond between two like atoms of a non-metal or metalloid to those atoms.", "Electrons between the atoms, as in an electride, count as an atom's unless the density has a maximum there.", "The values leave out spin–orbit coupling.", "The remaining notes are on the crystal's structure and ground state.", "r²SCAN can give a metal moments that are too large, or that the real one lacks, and can choose the wrong order."], "values": {"mean_charges_e": {"Ni": 0.26, "Ir": -0.41, "Zn": 0.55}, "mean_basin_volumes_Å3": {"Ni": 10.6, "Ir": 16.1, "Zn": 10.3}}, "structure": {"cell": {"a": 8.559, "b": 2.704, "c": 4.665, "beta": 100.88}, "sites": [["Ni", "2a", 0, 0, 0], ["Ir", "4i", 0.2521, 0, 0.7553], ["Zn", "2d", 0, 0.5, 0.5]], "relaxed_in": "r²SCAN", "starting_structure": "a calculated one from the Alexandria database"}, "ground_state": {"method": "r²SCAN", "program": "our DFT code", "energy_above_hull_meV_per_atom": 37, "magnetic_order": "ferromagnetic"}, "run_times": {"this_property": ["Our DFT code, r²SCAN single point with Bader charges (4 atoms, 4,320 k-points, spin-polarised): 67 s on 16 vCPUs (AMD EPYC)."]}}